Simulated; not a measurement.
{"formula": "Li2VF6", "space_group": "P4_2/mnm", "property": "electric field gradients and quadrupole couplings", "method": {"name": "r²SCAN+U (U = 1 eV on V)", "program": "dft", "known_error": "In our tests on 74 crystals, none a known magnet or with a U, 83 quadrupole couplings lay typically 10% from the measured ones, but small ones can be far off, and in four salts with nearly degenerate d orbitals Fe's Mössbauer splittings were mostly 1.6 to 3 times too large."}, "notes": ["The gradients are for atoms at rest. Vzz is the tensor's principal value of largest size. A coupling is the size of eQVzz/h, for the isotope's tabulated quadrupole moment Q (Stone, IAEA, INDC(NDS)-0833, 2021). A site's number counts its element's sites in the structure's order.", "The gradients are those of the magnetic state, whose order, uneven filling of the orbitals or slight distortion can give a site a gradient or an asymmetry that the structure's symmetry forbids. Where it makes a site's atoms differ, the largest is given. An NQR line leaves out the hyperfine field of that order, which would split it.", "The remaining notes are on the crystal's structure and ground state.", "In our tests on five chlorides and bromides, the gap in r²SCAN with a U was up to 1.5 eV too narrow. We have tested no fluoride, whose gap may be several eV too narrow.", "r²SCAN+U can choose the wrong magnetic order, or give one to a crystal that really has none.", "A U can give moments to a compound with one d electron that really has none, as it does the metal SrVO₃, and VO₂, whose ions really pair."], "caution": "The crystal's structure or ground state is in some doubt; see the notes after the results.", "structure": {"cell": {"a": 4.566, "c": 8.921}, "sites": [["Li", "4e", 0, 0, 0.3321], ["V", "2a", 0, 0, 0], ["F", "4f", 0.2809, 0.2809, 0], ["F", "8j", 0.305, 0.305, 0.3453]], "relaxed_in": "r²SCAN+U (U = 1 eV on V)", "starting_structure": "a calculated one from the Materials Project"}, "values": {"sites": {"Li": {"Vzz_1e21_V_per_m2": -0.074, "asymmetry": 0.3, "isotope": "7Li", "quadrupole_coupling_size_MHz": 0.072, "highest_NQR_line_MHz": 0.036}, "V": {"Vzz_1e21_V_per_m2": 9.63, "asymmetry": 0.12, "Vzz_axis": "at right angles to c (towards a neighbouring F)", "isotope": "51V", "quadrupole_coupling_size_MHz": 12.1, "highest_NQR_line_MHz": 2.59}, "F1": {"Vzz_1e21_V_per_m2": 6.93, "asymmetry": 0.26}, "F2": {"Vzz_1e21_V_per_m2": 7.52, "asymmetry": 0.12}}}, "ground_state": {"method": "r²SCAN+U", "program": "dft", "energy_above_hull_meV_per_atom": 0, "magnetic_order": "ferromagnetic", "kind_of_order_is_decided_in_this_method": false}, "notes_on_the_results": {"notes": ["Among the atoms of V, Vzz lies along 2 different directions.", "By Löwdin's projections, V's d orbitals hold 2.91 electrons, and dxy + dx²−y² − (dxz + dyz)/2 − dz² is +0.68, with z along the axis of Vzz. These counts move charge from anions to cations, so they compare only between sites with like neighbours, and to about 0.03 electron. A positive imbalance makes Vzz more positive, but uneven p orbitals, which aren't counted, often outweigh it.", "The remaining notes are on the crystal's structure and ground state.", "The magnetic order is undecided, since the lowest states are too close to rank with confidence.", "The electrons with a U may settle in several states, and this is the lowest that a search found in this cell."]}, "run_times": {"this_property": ["r²SCAN+U single point with electric field gradients (18 atoms, 192 k-points, spin-polarised): 28 s on 4 vCPUs (AMD EPYC).", "r²SCAN+U single point (18 atoms, 192 k-points, spin-polarised): 36 s on 4 vCPUs (AMD EPYC).", "Together these used 4.3 vCPU-minutes."]}}